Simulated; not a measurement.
{"formula": "SiC", "space_group": "F-43m", "property": "a dopant's or impurity's charge states, levels and formation energy", "of": {"defect": "interstitial Ar"}, "series": ["Guests between the atoms in SiC (F-43m)", "Ar between the atoms in different crystals"], "results": {"r²SCAN": {"method": {"name": "r²SCAN supercell at one k-point, searched from several starting structures in PBEsol, corrected for its size, and set against HSE06's band edges, with the energies of the states that are stable or nearly so from a larger supercell of 144 atoms", "program": "VASP 6.6.1 for the supercells and the alignment of the band edges, and our DFT code for the host's permittivities, gap in HSE06 and competing phases, with our own scripts for the search, the relaxations and the size correction", "known_error": "As it's run here, against 10 measured levels of interstitials (all in Si or Ge), this method was 0.08 eV off on average, or 7% of the gap (18% at worst), where guessing mid-gap is 27% off. Any that it didn't find in the gap (2) count as at its edge. That passed our mark. The tests of the method as it's run here weren't blind: the calculation, and our rules for which values count, were refined after results on those cases had been seen, though nothing was fitted to them. Formation energies were checked only for 8 interstitial 3d metals in Si, and were 0.43 eV (16%) from measured ones on average, and mostly too low.", "formation_energies": "They are VASP's, all lowered by 0.06 eV, which is our DFT code's difference from it on single points at a charge of +2, each with its own elements. That is because VASP's PAW files here are lighter."}, "values": {"host_band_gap_in_HSE06_eV": 2.23, "stable_charges": [2, 1, 0], "transition_levels": [{"charges": "+2/+1", "above_valence_band_eV": 1.41, "below_conduction_band_eV": 0.81}, {"charges": "+1/0", "above_valence_band_eV": 2.14, "below_conduction_band_eV": 0.09}], "formation_energy_with_fermi_level_at_valence_band_top_eV": {"+2": 11.6, "+1": 13.02, "0": 15.15}, "formation_energy_with_fermi_level_in_mid_gap_eV": 13.83, "growth_for_these_energies": {"favours_the_defect": "most", "chemical_potentials_from_elements_at_0_K_eV": {"Ar": 0.0}, "in_equilibrium_with": ["elemental Ar"]}, "unpaired_electrons": {"+2": 0, "+1": 1, "0": 0}}, "bader_charges": {"method": "Bader's partition of r²SCAN's density in our DFT code, on VASP's structures and spins, in units of e. They are usually much smaller than formal charges.", "by_the_cell's_charge": {"+2": {"guest": -0.12, "nearest_neighbours": [{"element": "Si", "count": 1, "mean_charge": 2.78, "in_the_perfect_crystal": 2.89}, {"element": "C", "count": 1, "mean_charge": -1.72, "in_the_perfect_crystal": -2.89}]}, "+1": {"guest": -0.11, "nearest_neighbours": [{"element": "Si", "count": 1, "mean_charge": 2.41, "in_the_perfect_crystal": 2.89}, {"element": "C", "count": 1, "mean_charge": -1.76, "in_the_perfect_crystal": -2.89}]}, "0": {"guest": -0.11, "nearest_neighbours": [{"element": "Si", "count": 1, "mean_charge": 2.1, "in_the_perfect_crystal": 2.89}, {"element": "C", "count": 1, "mean_charge": -1.8, "in_the_perfect_crystal": -2.89}]}}}, "second_code": {"method": "Our DFT code repeated the stable states in r²SCAN as single points on VASP's structures and spins, with its own PAW files and its own energies of the elements. It then searched each for a lower electronic state, with the spin free and the atoms held. The structures, the band edges, any change in a larger supercell and any hydrogen-like estimate are taken from the first calculation, so those aren't checked.", "levels_above_valence_band": {"(+2/+1)": {"VASP_eV": 1.41, "dft_eV": 1.43, "difference_as_percent_of_the_gap": 0.8}, "(+1/0)": {"VASP_eV": 2.14, "dft_eV": 2.14, "difference_as_percent_of_the_gap": -0.1}}, "formation_energy_from_the_elements_in_mid_gap": {"VASP_eV": 13.89, "dft_eV": 13.83, "difference_as_percent": -0.4}, "search_by_charge": {"+2": "It found no state more than 0.05 eV lower.", "+1": "It found no state more than 0.05 eV lower.", "0": "It found no state more than 0.05 eV lower."}}, "g0w0": {"method": "Our DFT code ran G₀W₀ from r²SCAN, without spin–orbit coupling, on the host's own cell, with a k-mesh of 6×6×6, and on the defect's closed shells, with the supercell's 72 sites and one k-point. A closed shell's quasiparticle gives the level with the atoms held, and our own code corrects that for the cell's size, taking its charge as a point. VASP's energy of the relaxation that follows is added where an electron leaves, and subtracted where one arrives. A level that takes several electrons at once is the mean of its steps. These levels weren't converged in the cell's size or checked against measurements, and a d or f level can depend strongly on the functional from which G₀W₀ starts.", "host's_gap_eV": 2.59, "levels": {"(+2/+1)": {"r²SCAN's_level_as_percent_of_HSE06's_gap": 63, "G₀W₀'s_level_above_its_valence_band_eV": 1.53, "as_percent_of_its_gap": 59, "steps": [{"from_charge": 2, "to_charge": 1, "G₀W₀'s_level_with_the_atoms_held_eV": 1.72, "r²SCAN's_relaxation_energy_eV": 0.26, "change_in_a_larger_supercell_eV": 0.08}]}, "(+1/0)": {"r²SCAN's_level_as_percent_of_HSE06's_gap": 96, "G₀W₀'s_level_above_its_valence_band_eV": 2.23, "as_percent_of_its_gap": 86, "steps": [{"from_charge": 0, "to_charge": 1, "G₀W₀'s_level_with_the_atoms_held_eV": 1.93, "r²SCAN's_relaxation_energy_eV": 0.25, "change_in_a_larger_supercell_eV": 0.04}]}}}}, "HSE06": {"method": {"name": "HSE06 supercell at one k-point, with the atoms relaxed from where r²SCAN left them after a search in PBEsol, and corrected for its size, with r²SCAN's changes of energy in a larger supercell of 144 atoms", "program": "Our DFT code, after the semilocal runs in VASP 6.6.1, with our own scripts for the search, the relaxations and the size correction", "known_error": "As it's run here, against 9 measured levels of interstitials (all in Si or Ge), this method was 0.13 eV off on average, or 12% of the gap (28% at worst), where guessing mid-gap is 26% off. Any that it didn't find in the gap (2) count as at its edge. That missed our pass mark, since it lacked over a fifth of the levels. It gave no value for 1 more. The tests of the method as it's run here weren't blind: the calculation, and our rules for which values count, were refined after results on those cases had been seen, though nothing was fitted to them."}, "values": {"host_band_gap_eV": 2.23, "stable_charges": [2, 1, 0], "transition_levels": [{"charges": "+2/+1", "above_valence_band_eV": 1.44, "below_conduction_band_eV": 0.79}, {"charges": "+1/0", "above_valence_band_eV": 2.06, "below_conduction_band_eV": 0.16}], "capture_of_a_carrier": {"charge_before": 1, "captures": "hole", "zero_phonon_line_eV": 1.44, "relaxation_energy_eV": 0.29, "mean_phonon_energy_meV": 90, "huang_rhys_factor": 3.3, "classical_barrier_to_nonradiative_capture_eV": 1.11, "emission_peak_if_radiative_eV": 1.14, "emission_width_at_300_K_eV": 0.39}}}, "DD-RSH-CAM": {"method": {"name": "DD-RSH-CAM supercell at one k-point, with the atoms relaxed from where r²SCAN left them after a search in PBEsol, and corrected for its size, with r²SCAN's changes of energy in a larger supercell of 144 atoms", "program": "Our DFT code, after the semilocal runs in VASP 6.6.1, with our own scripts for the search, the relaxations and the size correction", "known_error": "As it's run here, against 9 measured levels of interstitials (all in Si or Ge), this method was 0.23 eV off on average, or 20% of the gap (54% at worst), and mostly too high, where guessing mid-gap is 26% off. Any that it didn't find in the gap (2) count as at its edge. That missed our pass mark, since it lacked over a fifth of the levels. It gave no value for 1 more. The tests of the method as it's run here weren't blind: the calculation, and our rules for which values count, were refined after results on those cases had been seen, though nothing was fitted to them."}, "values": {"host_band_gap_eV": 2.44, "stable_charges": [2, 1, 0], "transition_levels": [{"charges": "+2/+1", "above_valence_band_eV": 1.56, "below_conduction_band_eV": 0.88}, {"charges": "+1/0", "above_valence_band_eV": 2.16, "below_conduction_band_eV": 0.28}], "capture_of_a_carrier": {"charge_before": 1, "captures": "hole", "zero_phonon_line_eV": 1.56, "relaxation_energy_eV": 0.28, "mean_phonon_energy_meV": 90, "huang_rhys_factor": 3.1, "classical_barrier_to_nonradiative_capture_eV": 1.46, "emission_peak_if_radiative_eV": 1.28, "emission_width_at_300_K_eV": 0.39}}}}, "formation_energy_from_the_elements_in_mid_gap": {"about": "The guest comes from its element at 0 K, and any atom that it replaces returns to its own, so no compound limits their chemical potentials. The Fermi level is in the middle of HSE06's gap, and each method has its own lowest charge there. The elements have r²SCAN's structures and magnetic orders in each method, but for weak moments and moves worth under 0.05 eV, and any change that r²SCAN found in a larger supercell is added in each. Unless it's noted otherwise, the r²SCAN and rev-vdW-DF2 values are VASP's, shifted by our DFT code's difference from it on single points in r²SCAN. The HSE06 value comes from the same code and supercells as its levels, with no dispersion forces. The rev-vdW-DF2 value comes from single points in VASP on r²SCAN's structures and spins, at each charge within 0.5 eV of the lowest in r²SCAN. HSE06's and rev-vdW-DF2's formation energies haven't been checked against measurements.", "r²SCAN": {"program": "VASP, shifted towards our DFT code", "charge": 2, "energy_eV": 13.83}, "HSE06": {"program": "our DFT code", "charge": 2, "energy_eV": 13.92, "by_charge_with_fermi_level_at_valence_band_top_eV": {"+2": 11.7, "+1": 13.13, "0": 15.2}}, "rev-vdW-DF2": {"program": "VASP, shifted towards our DFT code", "charge": 2, "energy_eV": 13.2}, "agreement": {"on_the_sign": "they agree", "spread_eV": 0.72, "spread_as_percent_of_the_mean_size": 5}}, "explaining_quantities": {"about": "These are for the first supercell, and the charges that came out stable, except those whose energy is only an estimate. Each functional relaxes from the last one's structure, and stops once it's predicted to gain under 8 meV more (16 in r²SCAN, after its first step), so distances may be a few hundredths of an Å off its own minimum, or still the last one's. One k-point can split bonds that should be equal, by as much as 6% for a soft centre in a narrow gap, and so a splitting of that size doesn't show a real distortion. A guest's move off its site may be false too. Orbitals are Kohn–Sham ones at the supercell's one k-point, which misses the band edges, and count from that functional's own valence-band top with no correction for the cell's charge, so they aren't transition levels. The nearest atoms needn't all be bonded.", "host_band_edges_on_r²SCAN's_structure_with_the_mean_potentials_aligned": {"r²SCAN": {"valence_band_top_eV": 0.0, "conduction_band_bottom_eV": 1.72}, "HSE06": {"valence_band_top_eV": -0.49, "conduction_band_bottom_eV": 1.74}}, "host_static_permittivity_in_r²SCAN_principal_values": [9.9, 9.9, 9.9], "r²SCAN": {"moments_and_shares": "within VASP's atomic spheres", "by_charge": {"+2": {"nearest_atoms_Å": {"C": [1.76, 2.28], "Si": [2.06, 2.49]}, "largest_move_of_a_host_atom_Å": 1.03, "the_cell's_moment_μB": 0, "highest_filled_orbital": {"eV": -0.25, "percent_on_the_guest": 0}, "lowest_empty_orbital": {"eV": 1.59, "percent_on_the_guest": 3}}, "+1": {"nearest_atoms_Å": {"C": [1.76, 2.28], "Si": [2.09, 2.49]}, "largest_move_of_a_host_atom_Å": 1.07, "the_cell's_moment_μB": 1, "moment_on_the_guest_μB": 0.0, "highest_filled_orbital": {"eV": 1.17, "percent_on_the_guest": 2}, "lowest_empty_orbital": {"eV": 1.98, "percent_on_the_guest": 2}}, "0": {"nearest_atoms_Å": {"C": [1.77, 2.28], "Si": [2.12, 2.5]}, "largest_move_of_a_host_atom_Å": 1.11, "the_cell's_moment_μB": 0, "highest_filled_orbital": {"eV": 1.53, "percent_on_the_guest": 2}, "lowest_empty_orbital": {"eV": 2.64, "percent_on_the_guest": 3}}}}, "HSE06": {"moments_and_shares": "Hirshfeld's and Voronoi's, in our DFT code", "by_charge": {"+2": {"nearest_atoms_Å": {"C": [1.74, 2.28], "Si": [2.07, 2.48]}, "largest_move_of_a_host_atom_Å": 1.01, "the_cell's_moment_μB": 0, "highest_filled_orbital": {"eV": -0.27, "percent_on_the_guest": 0}, "lowest_empty_orbital": {"eV": 2.22, "percent_on_the_guest": 2}}, "+1": {"nearest_atoms_Å": {"C": [1.74, 2.28], "Si": [2.11, 2.49]}, "largest_move_of_a_host_atom_Å": 1.07, "the_cell's_moment_μB": 1, "moment_on_the_guest_μB": 0.01, "highest_filled_orbital": {"eV": 1.49, "percent_on_the_guest": 2}, "lowest_empty_orbital": {"eV": 2.52, "percent_on_the_guest": 1}}, "0": {"nearest_atoms_Å": {"C": [1.74, 2.29], "Si": [2.14, 2.49]}, "largest_move_of_a_host_atom_Å": 1.1, "the_cell's_moment_μB": 0, "highest_filled_orbital": {"eV": 1.8, "percent_on_the_guest": 1}, "lowest_empty_orbital": {"eV": 3.18, "percent_on_the_guest": 2}}}}, "DD-RSH-CAM": {"moments_and_shares": "Hirshfeld's and Voronoi's, in our DFT code", "by_charge": {"+2": {"nearest_atoms_Å": {"C": [1.74, 2.28], "Si": [2.07, 2.48]}, "largest_move_of_a_host_atom_Å": 1.01, "the_cell's_moment_μB": 0, "highest_filled_orbital": {"eV": -0.28, "percent_on_the_guest": 0}, "lowest_empty_orbital": {"eV": 2.48, "percent_on_the_guest": 1}}, "+1": {"nearest_atoms_Å": {"C": [1.74, 2.28], "Si": [2.11, 2.48]}, "largest_move_of_a_host_atom_Å": 1.06, "the_cell's_moment_μB": 1, "moment_on_the_guest_μB": 0.01, "highest_filled_orbital": {"eV": 1.48, "percent_on_the_guest": 1}, "lowest_empty_orbital": {"eV": 2.75, "percent_on_the_guest": 1}}, "0": {"nearest_atoms_Å": {"C": [1.75, 2.29], "Si": [2.14, 2.49]}, "largest_move_of_a_host_atom_Å": 1.1, "the_cell's_moment_μB": 0, "highest_filled_orbital": {"eV": 1.77, "percent_on_the_guest": 1}, "lowest_empty_orbital": {"eV": 3.42, "percent_on_the_guest": 2}}}}}, "structure": {"host": {"relaxed_in": "r²SCAN", "relaxed_by": "our DFT code", "cell": {"a": 4.357}, "sites": [["Si", "4a", 0, 0, 0], ["C", "4c", 0.25, 0.25, 0.25]], "starting_structure": "a measured one from the Crystallography Open Database"}, "defect_in_r²SCAN": {"supercell_vectors_Å": [[0.0, -4.357, 8.713], [8.713, 0.0, 4.357], [-4.357, 8.713, 0.0]], "the_16_nearest_atoms_from_the_guest_by_charge_Å": {"+2": [["C", -1.18, 0.53, -1.18], ["Si", 0.92, -1.6, 0.92], ["C", 1.62, 0.08, 1.61], ["Si", -2.03, 1.41, 0.32], ["Si", 0.32, 1.39, -2.04], ["C", -0.71, -2.15, 1.56], ["C", 1.54, -2.16, -0.71], ["C", 1.42, 2.28, -0.76], ["C", -0.74, 2.3, 1.4], ["Si", 2.57, 1.21, 0.35], ["Si", 0.38, 1.23, 2.56], ["Si", -1.96, -0.97, -1.95], ["C", -2.88, 0.16, 1.42], ["C", 1.41, 0.13, -2.9], ["Si", -1.8, -0.93, 2.54], ["Si", 2.53, -0.96, -1.81]], "+1": [["C", -1.18, 0.55, -1.18], ["Si", 0.96, -1.6, 0.96], ["C", 1.62, 0.12, 1.6], ["Si", -2.02, 1.42, 0.32], ["Si", 0.32, 1.41, -2.03], ["C", -0.71, -2.13, 1.55], ["C", 1.54, -2.14, -0.71], ["C", -0.73, 2.31, 1.41], ["C", 1.43, 2.3, -0.77], ["Si", 2.57, 1.23, 0.35], ["Si", 0.39, 1.24, 2.56], ["Si", -1.95, -0.95, -1.94], ["C", -2.88, 0.17, 1.43], ["C", 1.41, 0.14, -2.89], ["Si", -1.79, -0.92, 2.53], ["Si", 2.53, -0.95, -1.8]], "0": [["C", -1.18, 0.58, -1.18], ["Si", 0.99, -1.6, 0.98], ["C", 1.62, 0.14, 1.6], ["Si", 0.32, 1.42, -2.03], ["Si", -2.01, 1.45, 0.33], ["C", -0.71, -2.11, 1.55], ["C", 1.54, -2.12, -0.72], ["C", -0.72, 2.32, 1.41], ["C", 1.43, 2.31, -0.76], ["Si", 0.4, 1.26, 2.55], ["Si", 2.57, 1.24, 0.36], ["Si", -1.95, -0.93, -1.94], ["C", 1.42, 0.15, -2.88], ["C", -2.88, 0.19, 1.43], ["Si", -1.78, -0.91, 2.53], ["Si", 2.53, -0.95, -1.8]]}}}, "notes": {"on all the methods": ["Where this defect is positive, the Ar atom itself probably stays neutral, and the carriers lie mostly on the host's atoms, so those levels aren't Ar's own. It wasn't tested whether the same distortion would hold them without the Ar, and no barrier to it was calculated.", "Charges from +2 to −2 were calculated, in a supercell of 72 atoms whose images lie 9.7 Å apart. There, at one mean-value k-point, away from Γ, VASP relaxed 51 defect structures with PBEsol, and then, with r²SCAN, the best at each charge that the defect held. A relaxation stops, often at its first step in the second functional, once it is predicted to gain under 4 meV more in the first or 8 meV in the second (16 after its first step), and that gain is counted. One that runs out of steps may have up to 50 meV left. The size correction (after Kumagai and Oba) uses a static permittivity of 9.9. Of the structures in PBEsol, 36 began from random places, at charges of +2, +1 and 0. Where PBEsol left other forms near the best there, the lowest few were relaxed in r²SCAN too. That stage found no clearly lower state that is counted. Since the first supercell's size can decide between close structures, one more of them, at a charge of +1, was relaxed in r²SCAN in a larger one too. No clearly lower state came of that.", "Only its likeliest places and some random ones were calculated, so a lower one may have been missed.", "A guest that takes a host atom's site, and leaves that atom between the others, can count as this defect too, but the search often misses such forms. The values aren't compared with those of the two as separate defects, which may cost less.", "Only the nearest neighbours are listed, so longer bonds may be left out.", "Every value leaves out spin–orbit coupling, which in r²SCAN hardly changes the host's gap.", "The host was relaxed with its symmetry kept. On a coarser k-mesh that both codes took, VASP's gap with the supercell's PAW files differs from our DFT code's in HSE06 by +0.004 eV (+0.2%), and in DD-RSH-CAM by +0.025 eV (+1.0%).", "DD-RSH-CAM's share of exact exchange comes from the electronic permittivity in r²SCAN, and wasn't made self-consistent. Fitted to the screening in the random-phase approximation on r²SCAN's bands, its inverse range is 1.45 Å⁻¹.", "The search can still miss a lower structure. In 91 settled defects of a random sample, twelve further random starting structures at each charge that they held lowered the least energy at some Fermi level by over 0.1 eV in 11, in r²SCAN's first supercell. The median of those falls was 0.4 eV (17% of the gap), and the largest 1.9 eV. Counting unstable charges too, 27 of 424 states fell by over 0.1 eV. This record's values include no such further random structures.", "To scale any error here, 0.1 eV is 4.5% of this crystal's gap in HSE06. The tests and other runs of ours that the methods' notes cite mostly used earlier builds of the programs."], "on r²SCAN": ["Aligned by the mean electrostatic potential, HSE06's valence-band top lies 0.49 eV below r²SCAN's, and its conduction-band bottom 0.01 eV above r²SCAN's, whose gap is 1.72 eV with the supercell's settings. Unless it is said below, a deep level stays put while those edges move, so its depth changes by that edge's shift.", "With r²SCAN, VASP also relaxed the states that are stable or nearly so in a larger supercell, of 144 atoms whose images lie 12.7 Å apart, and corrected them likewise. That changed their energies by +0.04 eV at +2, +0.12 eV at +1 and +0.17 eV at 0. The results include those changes, while the structures and the relaxation that follows a capture are the first cell's. Any other charge takes the change of the nearest one that was repeated. Counting from the valence-band top, the first cell alone gave (+2/+1) at 1.34 eV; (+1/0) at 2.09 eV.", "At a charge of 0, it has 1 C at 1.77 Å and 1 Si at 2.12 Å, and one Si atom has moved 1.1 Å away from it. At a charge of +1, with one unpaired electron and 41% of the atoms' spin on one Si, it has 1 C at 1.76 Å and 1 Si at 2.09 Å, and one Si atom has moved 1.1 Å away from it. At a charge of +2, it has 1 C at 1.76 Å and 1 Si at 2.06 Å, and one Si atom has moved 1.0 Å away from it.", "Of that relaxation, 0.09 eV is the correction for the cell's size, mostly for the ions' polarisation beyond it. The motion and its forces are only those within the cell. By the forces that set off that motion, the phonons' mean energy is 85 meV, and so the Huang–Rhys factor is 3.8. That makes the band 0.39 eV wide at half its height in the cold, and 0.41 eV at 300 K. The two states' parabolas cross 0.91 eV up, which is the classical barrier to capture without light. Any error in HSE06's gap passes into these energies. Stiff modes rule the phonons' mean energy, so the Huang–Rhys factor is a lower bound. In our tests of an earlier version of this method in GaN, emission peaks were 0.15 to 0.9 eV too low, or 4 to 26% of its gap.", "The chemical potentials rest on energies at 0 K in r²SCAN, by our DFT code, of the elements, the host and any competing phases, each relaxed within its symmetry and searched for lower magnetic states in small cells. Those phases were picked from lists of known and predicted crystals by earlier calculations and learned potentials' estimates, so one may have been missed. Unmeasured cells that seem to be only the host with a little of the guest weren't counted."], "on HSE06": ["Our DFT code then relaxed the perfect cell and three of the defect's structures in HSE06, on the same lattice. The perfect cell's atoms hardly moved. The valence-band top is the perfect cell's highest level, moved by HSE06's step from its k-point to the true top, and the gap of 2.2 eV is HSE06's by our DFT code.", "At each structure's end our DFT code searched for a lower electronic state, with the net spin free. The atoms were held in that search, so it can miss a state that is lower only once they have moved. For the states that count it found none more than 0.03 eV lower.", "With r²SCAN, VASP also relaxed the states that are stable or nearly so in a larger supercell, of 144 atoms whose images lie 12.7 Å apart, and corrected them likewise. That changed their energies by +0.04 eV at +2, +0.12 eV at +1 and +0.17 eV at 0. HSE06 wasn't run in that cell, and its energies at those charges are given the same changes. Any other charge takes the change of the nearest one that was repeated.", "As the Fermi level rises through the gap, the defect's charge goes from +2 to +1, then 0. (+2/+1) lies 1.44 eV above the valence-band top and 0.79 eV below the conduction-band bottom. (+1/0) lies 2.06 eV above the valence-band top and 0.16 eV below the conduction-band bottom. No negative state was found to be stable in the gap.", "At a charge of 0, it has 1 C at 1.74 Å, and one Si atom has moved 1.1 Å away from it. At a charge of +1, with one unpaired electron, it has 1 C at 1.74 Å and 1 Si at 2.11 Å, and one Si atom has moved 1.1 Å away from it. At a charge of +2, it has 1 C at 1.74 Å and 1 Si at 2.07 Å, and one Si atom has moved 1.0 Å away from it.", "The defect's own relaxation in HSE06 gained 0.02 eV at +2, 0.03 eV at +1 and 0.02 eV at 0.", "At a charge of +1 the defect can capture a hole from the valence-band top, which frees 1.44 eV. The atoms then move, by 0.6 amu^½ Å in mass-weighted distance, and give 0.29 eV to phonons, so the emission peaks at 1.14 eV. Of that relaxation, 0.10 eV is the correction for the cell's size, mostly for the ions' polarisation beyond it. The motion and its forces are only those within the cell. By the forces that set off that motion, the phonons' mean energy is 90 meV, and so the Huang–Rhys factor is 3.3. That makes the band 0.38 eV wide at half its height in the cold, and 0.39 eV at 300 K. The two states' parabolas cross 1.1 eV up, which is the classical barrier to capture without light. Any error in HSE06's gap passes into these energies. Stiff modes rule the phonons' mean energy, so the Huang–Rhys factor is a lower bound. This hybrid's light, as it's calculated here, wasn't checked against measurement."], "on DD-RSH-CAM": ["Our DFT code then relaxed the perfect cell and three of the defect's structures in DD-RSH-CAM, on the same lattice. The perfect cell's atoms hardly moved. The valence-band top is the perfect cell's highest level, moved by DD-RSH-CAM's step from its k-point to the true top, and the gap of 2.4 eV is DD-RSH-CAM's by our DFT code. DD-RSH-CAM's share of exact exchange falls from 100% at short range to 15% at long range, which is the inverse of the crystal's electronic permittivity, and is half way between at 0.3 Å.", "At each structure's end our DFT code searched for a lower electronic state, with the net spin free. The atoms were held in that search, so it can miss a state that is lower only once they have moved. For the states that count it found none more than 0.03 eV lower.", "With r²SCAN, VASP also relaxed the states that are stable or nearly so in a larger supercell, of 144 atoms whose images lie 12.7 Å apart, and corrected them likewise. That changed their energies by +0.04 eV at +2, +0.12 eV at +1 and +0.17 eV at 0. DD-RSH-CAM wasn't run in that cell, and its energies at those charges are given the same changes. Any other charge takes the change of the nearest one that was repeated.", "As the Fermi level rises through the gap, the defect's charge goes from +2 to +1, then 0. (+2/+1) lies 1.56 eV above the valence-band top and 0.88 eV below the conduction-band bottom. (+1/0) lies 2.16 eV above the valence-band top and 0.28 eV below the conduction-band bottom. No negative state was found to be stable in the gap.", "That puts (+2/+1) 0.81 eV and (+1/0) 0.09 eV below HSE06's conduction-band bottom.", "At a charge of 0, it has 1 C at 1.75 Å, and one Si atom has moved 1.1 Å away from it. At a charge of +1, with one unpaired electron, it has 1 C at 1.74 Å and 1 Si at 2.11 Å, and one Si atom has moved 1.1 Å away from it. At a charge of +2, it has 1 C at 1.74 Å and 1 Si at 2.07 Å, and one Si atom has moved 1.0 Å away from it.", "The defect's own relaxation in DD-RSH-CAM gained 0.02 eV at +2, 0.03 eV at +1 and 0.03 eV at 0.", "At a charge of +1 the defect can capture a hole from the valence-band top, which frees 1.56 eV. The atoms then move, by 0.5 amu^½ Å in mass-weighted distance, and give 0.28 eV to phonons, so the emission peaks at 1.28 eV. Of that relaxation, 0.10 eV is the correction for the cell's size, mostly for the ions' polarisation beyond it. The motion and its forces are only those within the cell. By the forces that set off that motion, the phonons' mean energy is 90 meV, and so the Huang–Rhys factor is 3.1. That makes the band 0.37 eV wide at half its height in the cold, and 0.39 eV at 300 K. The two states' parabolas cross 1.5 eV up, which is the classical barrier to capture without light. Any error in DD-RSH-CAM's gap passes into these energies. Stiff modes rule the phonons' mean energy, so the Huang–Rhys factor is a lower bound. This hybrid's light, as it's calculated here, wasn't checked against measurement."]}, "run_times": ["HSE06 single point, with a search for lower states, in our DFT code (72 atoms): 85 s on 8 vCPUs (AMD EPYC).", "HSE06 relaxation, with a search for lower states, in our DFT code (72 atoms): 34 s on 8 vCPUs (AMD EPYC).", "HSE06 band edges of the host in our DFT code (2 atoms): 5 s on 16 vCPUs (AMD EPYC).", "HSE06 relaxation, with a search for lower states, in our DFT code, 3 runs (73 atoms): 11 to 19 s each on one H200.", "DD-RSH-CAM single point, with a search for lower states, in our DFT code (72 atoms): 107 s on 8 vCPUs (AMD EPYC).", "DD-RSH-CAM relaxation, with a search for lower states, in our DFT code (72 atoms): 48 s on 8 vCPUs (AMD EPYC).", "DD-RSH-CAM band edges of the host in our DFT code (2 atoms): 7 s on 16 vCPUs (AMD EPYC).", "DD-RSH-CAM relaxation, with a search for lower states, in our DFT code, 3 runs (73 atoms): 16 to 24 s each on one H200.", "HSE06 single point, with a search for lower states, in our DFT code (73 atoms): 9 s on one H200.", "DD-RSH-CAM single point, with a search for lower states, in our DFT code (73 atoms): 18 s on one H200.", "HSE06 single point of a reference in our DFT code (1 atoms): 7 s on 8 vCPUs (Intel Xeon).", "r²SCAN single point, with a search for lower states, in our DFT code, 4 runs (72 to 73 atoms): 32 to 42 s each on 8 vCPUs (AMD EPYC, Intel Xeon).", "r²SCAN single point of a reference in our DFT code (1 atoms): 6 s on 8 vCPUs (Intel Xeon).", "G₀W₀ of the host in our DFT code (2 atoms): 5 s on 16 vCPUs (AMD EPYC).", "G₀W₀ of a doped supercell in our DFT code, 2 runs (73 atoms): 94 to 111 s each on 16 vCPUs (Intel Xeon)."]}